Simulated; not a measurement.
{"formula": "Ti8TaNb2", "space_group": "C2/m", "property": "magnetic moments under pressure", "method": {"name": "r²SCAN, from cells of slightly less and more volume with the shape and atoms relaxed, at 0 K", "program": "dft", "known_error": "In our tests of r²SCAN on three strongly magnetic metals, the net moment's fall with pressure was within 12% of the measured one in two of them, but three times too small in YFe₂, and in 29 crystals whose d ln m/d ln V was 1 or more, another meta-GGA found no magnetic order in half, and typically differed by a factor of two in the rest."}, "notes": ["The values leave out spin–orbit coupling.", "The remaining notes are on the crystal's structure and ground state.", "r²SCAN can give a metal moments that are too large, or that the real one lacks, and can choose the wrong order."], "caution": "The crystal's structure or ground state is in some doubt; see the notes after the results.", "structure": {"cell": {"a": 13.869, "b": 4.59, "c": 6.911, "beta": 118.59}, "sites": [["Ti", "4i", 0.099, 0, 0.4586], ["Ti", "4i", 0.1761, 0, 0.9098], ["Ti", "4i", 0.3508, 0, 0.8068], ["Ti", "4i", 0.4685, 0, 0.2649], ["Ta", "2a", 0, 0, 0], ["Nb", "4i", 0.2833, 0, 0.3549]], "relaxed_in": "r²SCAN", "starting_structure": "a calculated one from the Alexandria database"}, "values": {"log_moment_slope_with_log_volume": 3.71, "hydrostatic_bulk_modulus_GPa": 117}, "ground_state": {"method": "r²SCAN", "program": "dft", "energy_above_hull_meV_per_atom": 77, "magnetic_order": "ferrimagnetic", "kind_of_order_is_decided_in_this_method": false}, "notes_on_the_results": {"notes": ["With 2% less and more volume (steps of 0.02 in ln V), and the shape and atoms relaxed, in the same magnetic order, the pressure changes by +2.41 and −2.26 GPa, which is a bulk modulus of 117 GPa. Each 1% of volume changes a by 0.34%, b by 0.29% and c by 0.27%, and the angles too.", "The integral of the spin density's size, which is 0.63 μB per atom, changes by −7.60% when squeezed and by +7.24% when stretched, so d ln m/d ln V is 3.71. The net moment changes by +0.061 and −0.070 μB per formula unit.", "The remaining notes are on the crystal's structure and ground state.", "The magnetic order is undecided, since the lowest states are too close to rank with confidence."]}, "run_times": {"this_property": ["r²SCAN relaxation in a fixed cell, 9 runs (11 atoms, 480 k-points, spin-polarised): from 39 s (3 steps) to 4.2 min (5 steps) on 16 vCPUs, summing to 20 min."]}}